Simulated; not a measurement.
{"formula": "Zr3N4", "space_group": "I-43d", "property": "orbital make-up of the electronic states", "method": {"name": "r²SCAN, with Löwdin's projections of the states", "program": "our DFT code", "known_error": "In our tests on 61 crystals, our DFT code and VASP agreed within 0.05 eV on a centre and 1 point on a share nine times in ten, but another choice of orbitals often changes a share by 10 to 60% of itself, and typically moves a centre by 0.1 eV, or by 0.3 for an early metal's d and 0.7 for a metal's p."}, "notes": ["Our DFT code projects the states on free atoms' orbitals, made orthogonal by Löwdin's method, and our own script averages over energy, so counts and shares are approximate.", "A shell's centre is the mean energy of the middle 80% of its filled states, over all its element's atoms, and its marks are the means around their 10% and 90% points. Its count includes its share of the bonds, so a formally empty shell has one too.", "What a shell has below the lowest energy that is counted, as in the 2s bands of N, O and F, is left out, so its count can be short.", "Energies are from the valence-band top, and states are counted down to −12 eV. A shell may have gaps between its marks, so its centre is a mean and needn't be a level. Weight in a distant band can pull a mark far out, and the centre too.", "The shares of the highest filled and the lowest empty state are means over any states that are degenerate with them. Those within 0.3 eV can differ, since a flatter band nearby can outweigh that state.", "The rest of the states lies in shells that aren't named, such as most elements' outer s, or in no orbital, as between the atoms. Most metals' empty p shells aren't projected on, so their neighbours' counts and shares take in part of that weight.", "The remaining notes are on the crystal's structure and ground state.", "The measured crystal that matches it was made under high pressure, and may be only metastable at normal pressure.", "A real form can lie above another if it is made at high pressure or temperature. DFT can also misrank two forms, as r²SCAN puts rutile above anatase, and hcp Co above bcc."], "caution": "The crystal's structure or ground state is in some doubt; see the notes after the results.", "structure": {"cell": {"a": 6.777}, "sites": [["Zr", "12a", 0.375, 0, 0.25], ["N", "16c", 0.0645, 0.0645, 0.0645]], "relaxed_in": "r²SCAN", "starting_structure": "a measured one from the Crystallography Open Database"}, "values": {"filled_shells": {"Zr 4d": {"electrons_per_atom": 2.1, "centre_eV": -3.53, "lower_mark_eV": -5.3, "upper_mark_eV": -1.7}, "N 2p": {"electrons_per_atom": 4.1, "centre_eV": -3.05, "lower_mark_eV": -5.1, "upper_mark_eV": -1.0}}, "shares_within_0.3_eV_of_the_valence_band_top_percent": {"N 2p": 93, "Zr 4d": 4, "the rest": 3}, "shares_within_0.3_eV_of_the_conduction_band_bottom_percent": {"Zr 4d": 89, "N 2p": 9, "the rest": 2}, "shares_of_the_highest_filled_state_percent": {"N 2p": 96, "Zr 4d": 1, "the rest": 3}, "shares_of_the_lowest_empty_state_percent": {"Zr 4d": 93, "N 2p": 6, "the rest": 1}}, "ground_state": {"method": "r²SCAN", "program": "our DFT code", "energy_above_hull_meV_per_atom": 61, "magnetic_order": "none"}, "notes_on_the_results": {"notes": ["The remaining notes are on the crystal's structure and ground state.", "The crystal lies 61 meV per atom above another structure of this formula, one from the Materials Project in space group Pnma.", "At its size, the gap in r²SCAN is typically 20 to 40% too narrow, by our tests, and can be under half the real one."]}, "run_times": {"this_property": ["Our DFT code, r²SCAN single point with density of states (14 atoms, 6×6×6 k-mesh, 12×12×12 k-mesh for the density of states): 8 s on 16 vCPUs (AMD EPYC)."]}}